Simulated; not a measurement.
{"formula": "SmNbO4", "space_group": "C2/c", "property": "electric field gradients and quadrupole couplings", "method": {"name": "r²SCAN", "program": "our DFT code", "known_error": "In our tests on 74 crystals, 83 quadrupole couplings of various elements lay typically 10% from the measured ones, and within 25% four times in five, though small ones can be far off."}, "notes": ["The gradients are for atoms at rest. Vzz is the tensor's principal value of largest size. A coupling is the size of eQVzz/h, for the isotope's tabulated quadrupole moment Q (Stone, IAEA, INDC(NDS)-0833, 2021). A site's number counts its element's sites in the structure's order.", "Any hyperfine field from the 4f moments of Sm is left out.", "The remaining notes are on the crystal's structure and ground state.", "Sm is calculated as trivalent, with its 4f electrons held in the core, so their moment and levels are left out. Its PAW file is pslibrary's, regenerated with an added f projector that was set by agreement with VASP.", "Sm's empty 4f level may really lie below the conduction band, and narrow the gap.", "The gap in r²SCAN is usually too narrow, unless a real 4f level lies inside it."], "caution": "Some of these results are doubtful; see the notes after them.", "structure": {"cell": {"a": 7.204, "b": 11.203, "c": 5.151, "beta": 131.66}, "sites": [["Sm", "4e", 0, 0.1285, 0.25], ["Nb", "4e", 0, 0.6075, 0.25], ["O", "8f", 0.1553, 0.2916, 0.6604], ["O", "8f", 0.2437, 0.4671, 0.1927]], "relaxed_in": "r²SCAN", "starting_structure": "a calculated one from the Materials Project"}, "values": {"sites": {"Sm": {"Vzz_1e21_V_per_m2": null}, "Nb": {"Vzz_1e21_V_per_m2": -10.3, "asymmetry": 0.37, "Vzz_axis": "at 69° to its shortest bond (to O)", "isotope": "93Nb", "quadrupole_coupling_size_MHz": 79.7, "highest_NQR_line_MHz": 13.1}, "O1": {"Vzz_1e21_V_per_m2": -1.21, "asymmetry": 0.85, "isotope": "17O", "quadrupole_coupling_size_MHz": 0.75, "highest_NQR_line_MHz": 0.203}, "O2": {"Vzz_1e21_V_per_m2": -1.98, "asymmetry": 0.66, "isotope": "17O", "quadrupole_coupling_size_MHz": 1.23, "highest_NQR_line_MHz": 0.344}}}, "ground_state": {"method": "r²SCAN", "program": "our DFT code", "energy_above_hull_meV_per_atom": 0, "magnetic_order_without_4f_moments": "none"}, "notes_on_the_results": {"notes": ["In 10²¹ V/m², Vzz comes out as +6.18 (asymmetry 0.26) at Sm. That isn't given as a value, since the 4f electrons are frozen as a round shell, which leaves out their own gradient.", "By Löwdin's projections, Nb's d orbitals hold 3.09 electrons, and dxy + dx²−y² − (dxz + dyz)/2 − dz² is −0.06, with z along the axis of Vzz. These counts move charge from anions to cations, so they compare only between sites with like neighbours, and to about 0.03 electron. A positive imbalance makes Vzz more positive, but uneven p orbitals, which aren't counted, often outweigh it.", "Where the asymmetry is near 1, Vzz's sign and axis say little."]}, "run_times": {"this_property": ["Our DFT code, r²SCAN single point with electric field gradients (12 atoms, 245 k-points): 10 s on 4 vCPUs (AMD EPYC).", "Our DFT code, r²SCAN single point (12 atoms, 245 k-points): 16 s on 4 vCPUs (AMD EPYC).", "Together these used 1.7 vCPU-minutes."]}}